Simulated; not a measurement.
{"formula": "AgAlBr2Cl2", "space_group": "P1", "property": "band gap", "method": {"name": "HSE06, without phonons or spin–orbit coupling, but for the values that name the coupling", "program": "dft"}, "notes": ["Coordinates of k are in the reciprocal axes of the conventional cell."], "structure": {"cell": {"a": 5.706, "b": 5.743, "c": 6.602, "alpha": 114.73, "beta": 115.67, "gamma": 89.79}, "sites": [["Ag", "1a", 0, 0, 0], ["Al", "1a", 0.7616, 0.2467, 0.5046], ["Br", "1a", 0.4332, 0.867, 0.2682], ["Br", "1a", 0.6116, 0.571, 0.7406], ["Cl", "1a", 0.1189, 0.1665, 0.7403], ["Cl", "1a", 0.8422, 0.3717, 0.2719]], "relaxed_in": "r²SCAN+rVV10", "starting_structure": "a calculated one from the Open Quantum Materials Database"}, "values": {"band_gap_eV": 4.71, "gap_type": "indirect", "valence_top_at": "zone-boundary point k = (0.5, 0.5, −0.5)", "conduction_bottom_at": "Γ", "least_direct_gap_eV": 4.92, "least_direct_gap_at": "Γ", "band_gap_with_spin_orbit_eV": 4.69}, "ground_state": {"method": "r²SCAN+rVV10", "program": "dft", "energy_above_hull_meV_per_atom": 32, "band_gap_eV": 3.8, "magnetic_order": "none"}, "notes_on_the_results": {"notes": ["The gap with spin–orbit coupling is HSE06's, less the 0.02 eV that the coupling takes from the gap in r²SCAN on this structure."], "on_the_method": {"known_error": "In our tests on ten ionic halides to which it gave 4 to 6 eV, HSE06 was 1.1 to 2.6 eV narrower than the measured band gap."}}, "run_times": {"this_property": ["HSE06 single point with band energies (6 atoms, 36 k-points, bands at 7 k-points): 7 s on 16 vCPUs (Intel Xeon).", "r²SCAN single point, 2 runs (6 atoms): 11 s (4×4×4 k-mesh) and 16 s (280 k-points) on 4 vCPUs (Intel Xeon).", "r²SCAN single point with band energies (6 atoms, 4×4×4 k-mesh, bands at 203 k-points): 8 s on 16 vCPUs (Intel Xeon).", "r²SCAN single point with band energies (6 atoms, 4×4×4 k-mesh, bands at 29 k-points): 9 s on 4 vCPUs (AMD EPYC).", "r²SCAN+SOC single point with band energies (6 atoms, 4×4×4 k-mesh, with a search for the band edges over many further k-points): 16 s on 16 vCPUs (Intel Xeon).", "Together these used 11 vCPU-minutes.", "Of these, the runs added for a study of the band edges with spin–orbit coupling (methods run: r²SCAN, r²SCAN+SOC) used 8.8 vCPU-minutes.", "A calculation may also rest on runs that weren't added for it."]}}